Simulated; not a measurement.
{"conductor": "Ru (hcp)", "boundary": "(50-52)[1-210] symmetric tilt boundary", "disorientation_deg": 25, "series": ["The resistance of grain boundaries in Ru (hcp): symmetric tilt about [1-210]", "The resistance of the (50-52)[1-210] symmetric tilt boundary in hcp conductors"], "method": "Landauer transmission at zero bias between two semi-infinite perfect crystals, from plane-wave PAW DFT in our DFT code, in r²SCAN, PBEsol and LAK (the meta-GGA of Lebeda, Aschebrock and Kümmel), all on one structure. The junction's potential comes from a slab of 236 atoms, with about 15 Å or more of each crystal, k-points that span 38 Å or more, a Gaussian smearing of 0.1 eV and no search for lower electronic states. Each crystal's potential comes from a bulk run of its own. The plane waves fade out smoothly around 450 eV in r²SCAN, 360 eV in PBEsol and 570 eV in LAK. The conductance per area, G, is averaged over the electrons' energies at 300 K, with the atoms at rest, and is summed over 234 inequivalent k-points in r²SCAN, which the program refined. With G₁ and G₂ the perfect crystals' ballistic conductances, the specific resistance is 1/G − (1/G₁ + 1/G₂)/2, a formula that takes the arriving electrons' directions to be randomised. 1 fΩ m² is 10⁻¹⁵ Ω m². In r²SCAN, PBEsol and LAK we left out the program's second self-consistent run, at 300 K and on refined k-points.", "structure_found_by": "The clean boundary is flat, ordered and at 0 K. 1,651 trials on interatomic potentials, ranked by the learned potential PET-MAD, proposed its forms. r²SCAN relaxed the best in a periodic bicrystal, whose boundaries are about 18 Å apart, and this is the lowest that ended soundly, or the simplest that ties with it. It was then set between two perfect crystals at r²SCAN's lattice, which were held at the offset of that bicrystal's grains, and r²SCAN relaxed the 24 Å between them again, in a slab with about 7 Å or more of each.", "tests": "On 15 ordered grain boundaries in 11 conductors, 25 Å of each crystal in the slab changed the resistance by at most 0.5%. Relaxing a region about 10 Å thicker around each of those boundaries changed its resistance by at most 2%. As a second code, SIESTA with TBtrans repeated 200 of our smaller ordered boundaries in PBEsol, on the same structures and by the same formula. Of those, 95 had a guest, and 183 were drawn at random. It gave no result on 2 more. Our DFT code's whole resistance differed from SIESTA's by a median 1.3%, and by at most 20%.", "lab_check": "This method missed its lab check. As a share of what measured polycrystals show for each boundary crossed, which is itself uncertain by up to twofold, the median resistance of clean coincidence boundaries was about 90% in Al, 20% in Cu and 20% in Ni. Against less certain measurements it was about 50% in Au and 80% in Mo. Aluminium's coherent twin resisted 9 times as much as in its one measurement, in each of two programs. Earlier studies by this method missed too, as real boundaries in bulk metals resisted more than the calculated ones.", "doubts": ["Some of these results are doubtful; see the notes after them."], "results": {"r²SCAN": {"specific_resistance_fOhm_m2": 0.766, "conductance_per_fOhm_m2": 0.693, "perfect_crystal's_ballistic_conductance_per_fOhm_m2": 1.48, "percent_of_channels_reflected": 53.1, "program's_estimate_of_the_k_sum's_error_in_the_conductance_percent": 1.0}, "PBEsol": {"specific_resistance_fOhm_m2": 0.772, "conductance_per_fOhm_m2": 0.6883, "perfect_crystal's_ballistic_conductance_per_fOhm_m2": 1.47, "percent_of_channels_reflected": 53.2, "program's_estimate_of_the_k_sum's_error_in_the_conductance_percent": 1.0}, "LAK": {"specific_resistance_fOhm_m2": 0.766, "conductance_per_fOhm_m2": 0.6932, "perfect_crystal's_ballistic_conductance_per_fOhm_m2": 1.48, "percent_of_channels_reflected": 53.1, "program's_estimate_of_the_k_sum's_error_in_the_conductance_percent": 1.0}}, "range_across_methods_as_percent_of_their_mean": 0.9, "resistivity_that_one_such_boundary_across_a_line_every_10_nm_would_add_uOhm_cm": {"r²SCAN": 7.66, "PBEsol": 7.72, "LAK": 7.66}, "copper_calculated_likewise": {"boundary": "Σ5 (210)[001] symmetric tilt boundary", "specific_resistance_fOhm_m2": {"r²SCAN": 0.142, "PBEsol": 0.14, "LAK": 0.146}, "this_boundary's_over_that": {"r²SCAN": 5.4, "PBEsol": 5.5, "LAK": 5.2}}, "the_boundary": {"about": "In r²SCAN, for the clean boundary in the periodic bicrystal. A bond joins atoms within 3.24 Å. An atom is disturbed if its neighbours lie, as a root mean square, over a tenth of the shortest bond from their places in either grain.", "lattice_constants_A": [2.704, 2.704, 4.262], "energy_J_m2": 1.685, "excess_volume_A3_per_A2": 0.22, "repeat's_area_A2": 59.0, "the_boundary's_plane_is": "a glide plane", "disturbed_atoms_per_nm2": 37.3, "net_bonds_missing_per_nm2": 10.2, "shortest_distances_A": {"bicrystal": {"Ru–Ru": 2.45}, "bulk": {"Ru–Ru": 2.64}}}, "its_electrons": {"method": "r²SCAN", "percent_reflected_at_0.15_eV_below_the_Fermi_level_at_it_and_0.15_eV_above": [53, 53, 53], "least_and_most_Bader_charge_e": {"between_the_crystals": {"Ru": [-0.03, 0.02]}, "in_the_lower_crystal": {"Ru": 0.0}}}, "structure": {"repeat_in_the_plane_A": [[2.7041, 0.0, 0.0], [0.0, 21.8203, 0.0]], "lower_crystal": {"fills_the_heights_below_A": 6.057, "vectors_A": [[-2.7041, 0.0, 0.0], [0.0, -21.8203, 0.0], [1.3521, 8.8286, 0.4574]], "atoms_A": [["Ru", -0.676, 14.989, 7.734], ["Ru", 0.676, 13.075, 8.954]]}, "atoms_between_A": [["Ru", 0.676, 3.741, 6.201], ["Ru", 0.676, 10.326, 6.37], ["Ru", 2.028, 12.575, 6.668], ["Ru", 2.028, 19.149, 6.827], ["Ru", 0.676, 21.395, 7.126], ["Ru", 0.676, 6.161, 7.27], ["Ru", 2.028, 8.411, 7.582], ["Ru", 2.028, 14.99, 7.738], ["Ru", 0.676, 17.237, 8.051], ["Ru", 0.676, 1.988, 8.178], ["Ru", 2.028, 4.242, 8.479], ["Ru", 2.028, 10.827, 8.648], ["Ru", 0.676, 13.084, 8.964], ["Ru", 0.676, 19.645, 9.112], ["Ru", 2.028, 0.071, 9.407], ["Ru", 2.028, 6.667, 9.552], ["Ru", 0.676, 8.909, 9.859], ["Ru", 0.676, 15.494, 10.036], ["Ru", 2.028, 17.736, 10.346], ["Ru", 2.028, 2.488, 10.46], ["Ru", 0.676, 4.747, 10.74], ["Ru", 0.676, 11.338, 10.927], ["Ru", 2.028, 13.59, 11.247], ["Ru", 2.028, 20.151, 11.412], ["Ru", 0.676, 0.574, 11.698], ["Ru", 0.676, 7.178, 11.863], ["Ru", 2.028, 9.43, 12.164], ["Ru", 2.028, 15.988, 12.345], ["Ru", 0.676, 18.244, 12.642], ["Ru", 0.676, 2.982, 12.723], ["Ru", 2.028, 5.228, 12.985], ["Ru", 2.028, 11.869, 13.213], ["Ru", 0.676, 14.075, 13.617], ["Ru", 0.676, 20.667, 13.706], ["Ru", 2.028, 1.094, 13.969], ["Ru", 2.028, 7.683, 14.171], ["Ru", 0.676, 9.935, 14.349], ["Ru", 0.676, 16.497, 14.63], ["Ru", 2.028, 18.771, 14.916], ["Ru", 2.028, 3.485, 15.042], ["Ru", 0.676, 5.677, 15.17], ["Ru", 0.676, 12.208, 15.488], ["Ru", 2.028, 14.538, 15.885], ["Ru", 2.028, 21.202, 16.025], ["Ru", 0.676, 1.607, 16.266], ["Ru", 0.676, 8.838, 16.549], ["Ru", 2.028, 17.054, 16.89], ["Ru", 2.028, 6.622, 17.1], ["Ru", 0.676, 19.308, 17.231], ["Ru", 0.676, 4.198, 17.282], ["Ru", 2.028, 10.833, 17.725], ["Ru", 0.676, 13.183, 17.732], ["Ru", 2.028, 2.273, 18.39], ["Ru", 0.676, 21.743, 18.396], ["Ru", 2.028, 15.108, 18.839], ["Ru", 2.028, 8.397, 18.891], ["Ru", 0.676, 17.532, 19.021], ["Ru", 0.676, 6.144, 19.231], ["Ru", 2.028, 19.749, 19.573], ["Ru", 2.028, 12.518, 19.855], ["Ru", 0.676, 10.292, 20.096], ["Ru", 0.676, 3.628, 20.237], ["Ru", 2.028, 1.298, 20.633], ["Ru", 2.028, 16.587, 20.952], ["Ru", 0.676, 14.396, 21.079], ["Ru", 0.676, 7.861, 21.206], ["Ru", 2.028, 5.587, 21.491], ["Ru", 2.028, 20.846, 21.773], ["Ru", 0.676, 18.593, 21.95], ["Ru", 0.676, 12.004, 22.152], ["Ru", 2.028, 9.757, 22.416], ["Ru", 2.028, 3.164, 22.505], ["Ru", 0.676, 0.959, 22.908], ["Ru", 0.676, 16.139, 23.137], ["Ru", 2.028, 13.892, 23.399], ["Ru", 2.028, 7.334, 23.479], ["Ru", 0.676, 5.078, 23.777], ["Ru", 0.676, 20.34, 23.958], ["Ru", 2.028, 18.089, 24.259], ["Ru", 2.028, 11.484, 24.424], ["Ru", 0.676, 9.241, 24.71], ["Ru", 0.676, 2.679, 24.874], ["Ru", 2.028, 0.428, 25.195], ["Ru", 2.028, 15.657, 25.382], ["Ru", 0.676, 13.398, 25.661], ["Ru", 0.676, 6.826, 25.776], ["Ru", 2.028, 4.584, 26.085], ["Ru", 2.028, 19.82, 26.263], ["Ru", 0.676, 17.577, 26.569], ["Ru", 0.676, 10.981, 26.714], ["Ru", 2.028, 8.735, 27.009], ["Ru", 2.028, 2.174, 27.158], ["Ru", 0.676, 21.737, 27.474], ["Ru", 0.676, 15.152, 27.642], ["Ru", 2.028, 12.898, 27.944], ["Ru", 2.028, 6.326, 28.07], ["Ru", 0.676, 4.08, 28.384], ["Ru", 0.676, 19.321, 28.539], ["Ru", 2.028, 17.071, 28.852], ["Ru", 2.028, 10.485, 28.996], ["Ru", 0.676, 8.239, 29.294], ["Ru", 0.676, 1.665, 29.453], ["Ru", 2.028, 21.237, 29.752], ["Ru", 2.028, 14.652, 29.921]], "upper_crystal": {"fills_the_heights_above_A": 30.065, "vectors_A": [[2.7041, 0.0, 0.0], [0.0, 21.8203, 0.0], [-1.3521, -8.8286, 0.4574]], "atoms_A": [["Ru", 3.38, 6.831, 25.795], ["Ru", 2.028, 8.745, 27.015]]}}, "notes_on_the_results": {"doubts": ["In the transmission's longer slab r²SCAN leaves a force of 0.16 eV/Å on a relaxed atom."]}, "run_times": ["r²SCAN relaxation between two leads, in our DFT code (166 atoms): 285 s on 32 vCPUs (AMD EPYC).", "r²SCAN transmission in our DFT code (236 atoms): 164 s on one H100.", "PBEsol transmission in our DFT code (236 atoms): 130 s on one H100.", "LAK transmission in our DFT code (236 atoms): 173 s on one H100."]}